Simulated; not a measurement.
{"formula": "K7Ta(SO4)6", "space_group": "R-3", "property": "Raman spectrum", "method": {"name": "harmonic modes at Γ, from force constants, Born charges and Raman tensors by perturbation theory in r²SCAN, with Placzek's formula for a powder's areas at 532 nm and 300 K, off resonance", "program": "The DFT code, with our own scripts for the modes, their symmetries and their areas", "known_error": "In our tests on 40 insulators, half of 110 measured Raman lines were met within 1.4%, and nine in ten within 7%; the line of largest area was the one that is measured strongest in 8 of 10 crystals (whose spectra we took from memory), and no efficiency was set against a measured one."}, "notes": ["Strongest means of largest area. Widths aren't calculated, and a narrow line may stand taller.", "Only a few kinds of bond are examined in naming a mode's motion, so it may also stretch others.", "Wavevectors q are in the reciprocal axes of the conventional cell. After ≡ comes the shortest equivalent one.", "The values leave out spin–orbit coupling.", "The remaining notes are on the crystal's structure and ground state.", "In a wide-gap oxide of Ti, V, Nb, Ta, Mo or W, the gap in r²SCAN is typically 0 to 15% below the measured edge of absorption, by our tests.", "With spin–orbit coupling a gap in r²SCAN is usually too narrow, so it needn't be nearer the real one than the gap without."], "caution": "Some of these results are doubtful; see the notes after them.", "values": {"lines_allowed_by_symmetry": 36, "strongest_line_cm-1": 1111, "strongest_line_percent_of_area": 34, "strongest_line_efficiency_1e-9_per_cm_per_sr": 92, "total_efficiency_1e-9_per_cm_per_sr": 270, "lines": [{"frequency_cm-1": 39, "symmetry": "Ag", "area_percent_of_strongest": null, "kinetic_energy_and_motion": "O 60%, K 36%"}, {"frequency_cm-1": 64, "symmetry": "Ag", "area_percent_of_strongest": "<1", "kinetic_energy_and_motion": "O 46%, K 36%, S 18%"}, {"frequency_cm-1": 65, "symmetry": "Eg", "area_percent_of_strongest": 5, "kinetic_energy_and_motion": "O 58%, K 37%"}, {"frequency_cm-1": 70, "symmetry": "Eg", "area_percent_of_strongest": 9, "kinetic_energy_and_motion": "O 67%, K 20%"}, {"frequency_cm-1": 83, "symmetry": "Eg", "area_percent_of_strongest": 7, "kinetic_energy_and_motion": "O 64%, K 18%, S 18%"}, {"frequency_cm-1": 95, "symmetry": "Ag", "area_percent_of_strongest": 5, "kinetic_energy_and_motion": "K 46%, O 41%"}, {"frequency_cm-1": 111, "symmetry": "Eg", "area_percent_of_strongest": 5, "kinetic_energy_and_motion": "K 61%, O 31%"}, {"frequency_cm-1": 114, "symmetry": "Ag", "area_percent_of_strongest": 6, "kinetic_energy_and_motion": "O 73%"}, {"frequency_cm-1": 126, "symmetry": "Ag", "area_percent_of_strongest": "<1", "kinetic_energy_and_motion": "K 94%"}, {"frequency_cm-1": 132, "symmetry": "Eg", "area_percent_of_strongest": 1, "kinetic_energy_and_motion": "O 60%, K 31%"}, {"frequency_cm-1": 139, "symmetry": "Ag", "area_percent_of_strongest": 3, "kinetic_energy_and_motion": "O 63%, K 20%, S 17%"}, {"frequency_cm-1": 145, "symmetry": "Eg", "area_percent_of_strongest": 4, "kinetic_energy_and_motion": "K 69%, O 28%"}, {"frequency_cm-1": 166, "symmetry": "Eg", "area_percent_of_strongest": 8, "kinetic_energy_and_motion": "K 48%, O 42%"}, {"frequency_cm-1": 179, "symmetry": "Ag", "area_percent_of_strongest": "<1", "kinetic_energy_and_motion": "K 53%, O 44%"}, {"frequency_cm-1": 191, "symmetry": "Eg", "area_percent_of_strongest": 20, "kinetic_energy_and_motion": "O 69%, S 16%"}, {"frequency_cm-1": 208, "symmetry": "Ag", "area_percent_of_strongest": 8, "kinetic_energy_and_motion": "O 88%; turns SO₄ groups"}, {"frequency_cm-1": 250, "symmetry": "Eg", "area_percent_of_strongest": 4, "kinetic_energy_and_motion": "O 84%"}, {"frequency_cm-1": 273, "symmetry": "Ag", "area_percent_of_strongest": 34, "kinetic_energy_and_motion": "O 80%, S 19%; shifts SO₄ groups"}, {"frequency_cm-1": 430, "symmetry": "Eg", "area_percent_of_strongest": 2, "kinetic_energy_and_motion": "O 99%; bends SO₄ groups"}, {"frequency_cm-1": 432, "symmetry": "Ag", "area_percent_of_strongest": 5, "kinetic_energy_and_motion": "O 100%; bends SO₄ groups"}, {"frequency_cm-1": 452, "symmetry": "Eg", "area_percent_of_strongest": 11, "kinetic_energy_and_motion": "O 99%; bends SO₄ groups"}, {"frequency_cm-1": 452, "symmetry": "Ag", "area_percent_of_strongest": 2, "kinetic_energy_and_motion": "O 100%; bends SO₄ groups"}, {"frequency_cm-1": 582, "symmetry": "Ag", "area_percent_of_strongest": 1, "kinetic_energy_and_motion": "O 78%, S 22%; bends SO₄ groups"}, {"frequency_cm-1": 583, "symmetry": "Eg", "area_percent_of_strongest": 4, "kinetic_energy_and_motion": "O 77%, S 23%; bends SO₄ groups"}, {"frequency_cm-1": 592, "symmetry": "Eg", "area_percent_of_strongest": 2, "kinetic_energy_and_motion": "O 77%, S 23%; bends SO₄ groups"}, {"frequency_cm-1": 599, "symmetry": "Ag", "area_percent_of_strongest": "<1", "kinetic_energy_and_motion": "O 81%, S 19%; bends SO₄ groups"}, {"frequency_cm-1": 655, "symmetry": "Eg", "area_percent_of_strongest": 1, "kinetic_energy_and_motion": "O 60%, S 40%; bends SO₄ groups"}, {"frequency_cm-1": 663, "symmetry": "Ag", "area_percent_of_strongest": 5, "kinetic_energy_and_motion": "O 61%, S 39%; bends SO₄ groups"}, {"frequency_cm-1": 873, "symmetry": "Eg", "area_percent_of_strongest": 11, "kinetic_energy_and_motion": "O 81%, S 19%; stretches S–O antisymmetrically"}, {"frequency_cm-1": 1028, "symmetry": "Ag", "area_percent_of_strongest": 5, "kinetic_energy_and_motion": "O 100%; stretches S–O symmetrically"}, {"frequency_cm-1": 1048, "symmetry": "Eg", "area_percent_of_strongest": 2, "kinetic_energy_and_motion": "O 92%; stretches S–O"}, {"frequency_cm-1": 1111, "symmetry": "Ag", "area_percent_of_strongest": 100, "kinetic_energy_and_motion": "O 71%, S 29%; stretches S–O antisymmetrically"}, {"frequency_cm-1": 1206, "symmetry": "Eg", "area_percent_of_strongest": 3, "kinetic_energy_and_motion": "O 55%, S 45%; stretches S–O antisymmetrically"}, {"frequency_cm-1": 1219, "symmetry": "Ag", "area_percent_of_strongest": 6, "kinetic_energy_and_motion": "O 55%, S 45%; stretches S–O antisymmetrically"}, {"frequency_cm-1": 1237, "symmetry": "Ag", "area_percent_of_strongest": 3, "kinetic_energy_and_motion": "O 55%, S 45%; stretches S–O antisymmetrically"}, {"frequency_cm-1": 1242, "symmetry": "Eg", "area_percent_of_strongest": 9, "kinetic_energy_and_motion": "O 55%, S 45%; stretches S–O antisymmetrically"}], "optical_modes_by_where_symmetry_allows_them": {"Raman": "18Ag + 18Eg", "infrared": "19Au + 19Eu"}, "mean_electronic_permittivity": 2.33}, "structure": {"cell": {"a": 15.257, "c": 9.233}, "sites": [["K", "3a", 0, 0, 0], ["K", "18f", 0.0639, 0.2834, 0.1149], ["Ta", "3b", 0, 0, 0.5], ["S", "18f", 0.0335, 0.1914, 0.7243], ["O", "18f", -0.0109, 0.1528, 0.8671], ["O", "18f", -0.0044, 0.7385, 0.3352], ["O", "18f", 0.0153, 0.9028, 0.3779], ["O", "18f", 0.1028, 0.5784, 0.389]], "relaxed_in": "r²SCAN", "starting_structure": "a measured one from the Crystallography Open Database"}, "ground_state": {"method": "r²SCAN", "program": "dft", "energy_above_hull_meV_per_atom": 0, "magnetic_order": "none"}, "notes_on_the_results": {"notes": ["Its lines under 50 cm⁻¹ aren't counted among the strongest, in the shares or in the efficiencies. They lie close to the laser's own line, and their areas go nearly as the inverse square of an unsure frequency. As calculated, and in percent of the strongest line above 50 cm⁻¹, the area is 2 at 39 cm⁻¹.", "In the vibration at 1111 cm⁻¹, with the largest move of an atom taken as 0.1 Å, the first-order changes of length include −0.09 to +0.17 Å for S–O (1.46 to 1.56 Å long, and changing most at 1.56), −0.10 Å for Ta–O (1.97 Å long) and +0.03 to +0.05 Å for K–O (2.67 to 2.87 Å long, and changing most at 2.70).", "For the three strongest lines above 50 cm⁻¹, the sites with at least 15% of the kinetic energy are: O3 (31%) and S (29%) in the Ag line at 1111 cm⁻¹; O2 (43%), O1 (21%) and S (19%) in the Ag line at 273 cm⁻¹; O4 (25%), O3 (23%) and S (16%) in the Eg line at 191 cm⁻¹. An element's sites are numbered in the structure's order.", "The lowest frequency is too near zero to tell whether the crystal would distort, since for such a vibration a real one under 20 cm⁻¹ can't be told from an imaginary one.", "Its harmonic spectrum, by frozen waves, leaves it unsettled whether any mode is imaginary. The lowest came out at 9i cm⁻¹ at q = (0, 1/2, 1) ≡ (1/2, 1/2, 0)."]}, "run_times": {"this_property": ["r²SCAN DFPT Γ-point phonons, permittivity and Born charges with their ground state (38 atoms, 3×3×3 k-mesh, further k-points of its own for the field's response): 75 s on 16 vCPUs (AMD EPYC).", "r²SCAN DFPT Raman tensors and χ⁽²⁾ with their ground state (38 atoms, 2×2×2 k-mesh, further k-points of its own for the field's response): 2.5 min on 16 vCPUs (Intel Xeon).", "Together these used 60 vCPU-minutes."]}}